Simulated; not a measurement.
{"material": "amorphous Ca₂Sc₂O₅ on SiGe", "family": "amorphous insulators on silicon, germanium and other cubic channels", "design": {"channel": "SiGe", "host": "Ca", "guest": "Sc", "share": 0.5, "nitrogen": 0}, "what": "one periodic stack of amorphous Ca₂Sc₂O₅ and SiGe(001), with two interfaces", "formula": "Ca28Sc28Ge44O86Si44", "method": "A stack is periodic, with two abrupt interfaces on SiGe(001), and has no native oxide, interlayer, hydrogen or fixed charge. The insulator has just enough extra anions to take the electrons of the faces' cut bonds. The channel is an unstrained, ordered cell of eight atoms, and not a random alloy. The insulator was melted and quenched between the faces by the learned potential PET-MAD, with every mass set to 25 u, under restraints that keep the channel whole, its back bonds free of anions, the anions apart and the film unpolarised. Then r²SCAN relaxed it for up to about eight steps at one k-point, with the channel's inner planes held, and lined up the two sides by the potentials at their atoms. The insulator's edges are medians over 6 cells of the glass alone, which PET-MAD quenched and r²SCAN relaxed. They are from PBE0 with 1/ε∞ of exact exchange, in one snapshot of PET-MAD's zero-point and 300 K vibrations. The channel's edges are HSE06's at r²SCAN's lattice, with the valence edge raised as spin–orbit coupling raises r²SCAN's. The code is our DFT code, but for the channel's lattice and spin–orbit shift and the glass's ε∞, which are VASP's.", "check_against_measurements": {"summary": "This method failed its check, against internal photoemission from one group on 12 channels and photoemission from seven groups on silicon. Between channels, a change in the insulator's conduction edge over the channel's valence edge was 0.68 eV off (root mean square), where 0.5 was allowed and predicting no change gives 0.70. A change of insulator was 0.69 eV off for electrons, against 0.64, and 0.87 for holes, against 0.92. Without silica, both were about twice as far off as predicting no change. Against internal photoemission, the conduction edges of insulators other than silica lay 0.5 eV too low on silicon, on average, and 0.5 eV too high on germanium. Barriers for holes were 0.7 eV too high on average, and Al₂O₃'s and HfO₂'s on silicon 0.9 to 2.3 eV too high. Nine of the alloy channels weren't compared, SiGe among them. The channel's gap, which the barrier for electrons subtracts, is unchecked, as are the density, the permittivity and the bonds.", "properties": {}}, "caveats": ["The potential feels no long-range field, and it sets where the ions near the interface end up, and so the interface's dipole. Melting eight pairs again in r²SCAN moved their mean barriers by up to 0.7 eV, and the standard errors leave that out.", "A stack has a gap if r²SCAN gives it over 0.3 eV at its one k-point. The others are averaged in, and the mean is unsound if they are the majority.", "By our own rule, a cell is partly crystallised if its cations' strongest Bragg peak is over half a perfect crystal's. Glassy ones have 0.15 to 0.4 of it, and some lie between.", "The hybrid's gaps of these glasses can miss those of real films by about 2 eV either way. Silica's is 9.9 eV against a measured 8.9 (Afanas'ev and Stesmans, 2000)."], "this_stack": {"electron_barrier_ev": 1.611, "hole_barrier_ev": 3.159, "r2scan_gap_at_one_k_point_ev": 1.178}, "mean_of_all_stacks": {"electron_barrier_ev": 2.168, "hole_barrier_ev": 2.602, "percent_with_a_gap": 100.0}, "partly_crystallised": false, "strongest_bragg_peak_of_the_cations": 0.35, "mean_atom_of_the_channel_faces": {"bonds_to_insulator_anions": 2.062, "bonds_to_insulator_cations": 0.0, "bonds_along_the_face": 0.0, "share_with_under_four_bonds": 0.0}, "largest_force_left_ev_angstrom": 0.103, "quench_ps": 13.8, "structure_from_learned_potential": {"lattice_angstrom": [[11.106, 0.0, 0.0], [0.0, 11.106, 0.0], [0.0, 0.0, 33.171]], "sites_fractional": [["Si", 0.0239, 0.0231, 0.4246], ["Ge", 0.2274, 0.2393, 0.4166], ["Si", 0.0292, 0.5355, 0.4245], ["Ge", 0.2629, 0.7279, 0.4223], ["Si", 0.511, 0.0254, 0.4212], ["Ge", 0.7297, 0.2367, 0.4129], ["Si", 0.5489, 0.5052, 0.418], ["Ge", 0.7429, 0.7404, 0.4196], ["Si", 0.1083, 0.3811, 0.3794], ["Ge", 0.3787, 0.1297, 0.3767], ["Si", 0.128, 0.8752, 0.3831], ["Ge", 0.3966, 0.6158, 0.3782], ["Si", 0.6279, 0.3752, 0.3701], ["Ge", 0.8876, 0.1211, 0.3784], ["Si", 0.6181, 0.8803, 0.38], ["Ge", 0.8918, 0.633, 0.3781], ["Si", 0.0008, 0.2522, 0.3352], ["Ge", 0.2483, 0.9991, 0.3372], ["Si", 0.0102, 0.7572, 0.3361], ["Ge", 0.2485, 0.4992, 0.3373], ["Si", 0.5002, 0.2503, 0.3332], ["Ge", 0.7492, 0.9994, 0.3368], ["Si", 0.5057, 0.7521, 0.3359], ["Ge", 0.7585, 0.5077, 0.3346], ["Si", 0.1223, 0.125, 0.293], ["Ge", 0.3778, 0.375, 0.293], ["Si", 0.1223, 0.625, 0.293], ["Ge", 0.3778, 0.875, 0.293], ["Si", 0.6223, 0.125, 0.293], ["Ge", 0.8778, 0.375, 0.293], ["Si", 0.6223, 0.625, 0.293], ["Ge", 0.8778, 0.875, 0.293], ["Si", 0.0027, 0.0, 0.2511], ["Ge", 0.2472, 0.25, 0.2511], ["Si", 0.0027, 0.5, 0.2511], ["Ge", 0.2472, 0.75, 0.2511], ["Si", 0.5027, 0.0, 0.2511], ["Ge", 0.7472, 0.25, 0.2511], ["Si", 0.5027, 0.5, 0.2511], ["Ge", 0.7472, 0.75, 0.2511], ["Si", 0.1223, 0.375, 0.2093], ["Ge", 0.3778, 0.125, 0.2093], ["Si", 0.1223, 0.875, 0.2093], ["Ge", 0.3778, 0.625, 0.2093], ["Si", 0.6223, 0.375, 0.2093], ["Ge", 0.8778, 0.125, 0.2093], ["Si", 0.6223, 0.875, 0.2093], ["Ge", 0.8778, 0.625, 0.2093], ["Si", 0.0027, 0.25, 0.1674], ["Ge", 0.2472, 0.0, 0.1674], ["Si", 0.0027, 0.75, 0.1674], ["Ge", 0.2472, 0.5, 0.1674], ["Si", 0.5027, 0.25, 0.1674], ["Ge", 0.7472, 0.0, 0.1674], ["Si", 0.5027, 0.75, 0.1674], ["Ge", 0.7472, 0.5, 0.1674], ["Si", 0.1223, 0.125, 0.1256], ["Ge", 0.3778, 0.375, 0.1256], ["Si", 0.1223, 0.625, 0.1256], ["Ge", 0.3778, 0.875, 0.1256], ["Si", 0.6223, 0.125, 0.1256], ["Ge", 0.8778, 0.375, 0.1256], ["Si", 0.6223, 0.625, 0.1256], ["Ge", 0.8778, 0.875, 0.1256], ["Si", 0.0015, 0.0044, 0.0821], ["Ge", 0.2515, 0.2469, 0.0821], ["Si", 0.9997, 0.5023, 0.0832], ["Ge", 0.2501, 0.7475, 0.0832], ["Si", 0.5044, 0.9998, 0.081], ["Ge", 0.7438, 0.2549, 0.0841], ["Si", 0.4972, 0.5042, 0.0822], ["Ge", 0.7458, 0.755, 0.0813], ["Si", 0.1245, 0.3776, 0.0434], ["Ge", 0.38, 0.122, 0.0369], ["Si", 0.1262, 0.8738, 0.0422], ["Ge", 0.3843, 0.6358, 0.0374], ["Si", 0.6164, 0.3773, 0.0415], ["Ge", 0.8841, 0.1471, 0.0421], ["Si", 0.6222, 0.8774, 0.0356], ["Ge", 0.8817, 0.6338, 0.0399], ["Si", 0.0234, 0.2566, 0.9966], ["Ge", 0.2705, 0.9666, 0.9957], ["Si", 0.023, 0.7427, 0.9979], ["Ge", 0.2279, 0.521, 0.0012], ["Si", 0.52, 0.2371, 0.997], ["Ge", 0.7452, 0.0346, 0.9993], ["Si", 0.502, 0.7555, 0.9894], ["Ge", 0.7269, 0.526, 0.0015], ["O", 0.0712, 0.7381, 0.7098], ["O", 0.7685, 0.4325, 0.6271], ["O", 0.2344, 0.6125, 0.6335], ["O", 0.3998, 0.8729, 0.9848], ["O", 0.9437, 0.9855, 0.4625], ["Sc", 0.5434, 0.1743, 0.9078], ["O", 0.0661, 0.8708, 0.8138], ["O", 0.9708, 0.3416, 0.9607], ["O", 0.4523, 0.2558, 0.8644], ["O", 0.7537, 0.7467, 0.6054], ["O", 0.2928, 0.807, 0.8564], ["Sc", 0.1398, 0.4757, 0.6602], ["Sc", 0.8357, 0.2689, 0.6709], ["O", 0.4799, 0.3901, 0.6958], ["O", 0.5262, 0.3673, 0.607], ["Sc", 0.103, 0.7474, 0.626], ["O", 0.5598, 0.0073, 0.8897], ["Ca", 0.5939, 0.0725, 0.8195], ["Sc", 0.3209, 0.1043, 0.7526], ["Sc", 0.9039, 0.7918, 0.6857], ["O", 0.6355, 0.1538, 0.9782], ["O", 0.3509, 0.2838, 0.7606], ["O", 0.9625, 0.5318, 0.467], ["O", 0.5301, 0.5165, 0.8814], ["Sc", 0.8821, 0.5527, 0.5978], ["Sc", 0.0239, 0.9927, 0.9465], ["Sc", 0.2513, 0.9061, 0.8057], ["Ca", 0.3373, 0.2464, 0.6747], ["O", 0.3974, 0.6693, 0.7087], ["O", 0.7908, 0.7822, 0.4682], ["O", 0.9214, 0.5197, 0.7561], ["O", 0.5397, 0.6749, 0.5368], ["Ca", 0.582, 0.2477, 0.7321], ["Ca", 0.3274, 0.4836, 0.4788], ["O", 0.6696, 0.9736, 0.7558], ["O", 0.7977, 0.005, 0.831], ["O", 0.2505, 0.4468, 0.8544], ["Sc", 0.2321, 0.6907, 0.732], ["O", 0.3631, 0.4522, 0.5463], ["Sc", 0.3825, 0.7174, 0.6518], ["Sc", 0.7824, 0.0326, 0.7127], ["Ca", 0.4787, 0.8919, 0.7333], ["O", 0.216, 0.4736, 0.7135], ["O", 0.389, 0.9426, 0.5416], ["O", 0.1372, 0.1112, 0.4377], ["O", 0.4916, 0.5242, 0.7836], ["O", 0.8236, 0.6149, 0.5412], ["O", 0.4376, 0.971, 0.4588], ["O", 0.905, 0.9027, 0.7365], ["Ca", 0.0774, 0.2758, 0.7347], ["O", 0.4239, 0.9931, 0.7902], ["Ca", 0.7097, 0.2606, 0.5854], ["Ca", 0.2952, 0.1142, 0.5006], ["Sc", 0.5261, 0.5076, 0.5646], ["O", 0.2052, 0.0839, 0.8024], ["O", 0.0842, 0.1372, 0.9791], ["Ca", 0.8377, 0.9715, 0.6081], ["O", 0.64, 0.0507, 0.5984], ["O", 0.4642, 0.1986, 0.5305], ["Ca", 0.19, 0.5343, 0.572], ["O", 0.6453, 0.4006, 0.5332], ["Sc", 0.6071, 0.3698, 0.844], ["Ca", 0.3656, 0.6075, 0.833], ["Sc", 0.878, 0.5172, 0.6986], ["O", 0.5365, 0.6134, 0.632], ["O", 0.3312, 0.7211, 0.4712], ["Sc", 0.8213, 0.6224, 0.8508], ["Ca", 0.9699, 0.7307, 0.5131], ["Ca", 0.0871, 0.4818, 0.8175], ["O", 0.6993, 0.1299, 0.519], ["O", 0.1072, 0.6284, 0.9828], ["O", 0.4645, 0.2819, 0.9544], ["O", 0.7371, 0.7181, 0.8919], ["O", 0.278, 0.2924, 0.4632], ["Ca", 0.0617, 0.2591, 0.5988], ["Ca", 0.8399, 0.328, 0.7825], ["Sc", 0.5993, 0.4534, 0.6553], ["Ca", 0.0021, 0.7173, 0.7748], ["O", 0.0149, 0.4462, 0.5834], ["O", 0.6199, 0.8972, 0.5157], ["Ca", 0.0103, 0.0705, 0.8282], ["O", 0.2377, 0.4642, 0.9521], ["O", 0.6169, 0.6385, 0.9875], ["Sc", 0.3847, 0.4594, 0.7406], ["Ca", 0.7674, 0.9319, 0.8946], ["O", 0.8864, 0.1819, 0.7231], ["Ca", 0.7697, 0.5031, 0.4871], ["O", 0.9853, 0.8127, 0.9573], ["O", 0.684, 0.2613, 0.8874], ["O", 0.1957, 0.1338, 0.7076], ["O", 0.2678, 0.8715, 0.7441], ["O", 0.7584, 0.6671, 0.6975], ["Sc", 0.7098, 0.7539, 0.5481], ["Ca", 0.3739, 0.41, 0.908], ["Sc", 0.8002, 0.893, 0.7871], ["O", 0.8272, 0.0314, 0.9528], ["Sc", 0.6016, 0.2708, 0.4946], ["O", 0.4543, 0.0895, 0.7071], ["Sc", 0.4547, 0.8196, 0.5049], ["O", 0.9903, 0.376, 0.6781], ["O", 0.9705, 0.6188, 0.6493], ["Ca", 0.052, 0.5035, 0.9277], ["O", 0.6455, 0.2608, 0.7961], ["O", 0.232, 0.3518, 0.6253], ["O", 0.0858, 0.7104, 0.5684], ["O", 0.8517, 0.8866, 0.5415], ["O", 0.7568, 0.9079, 0.6694], ["O", 0.6506, 0.6045, 0.4333], ["Sc", 0.5541, 0.0429, 0.5473], ["Ca", 0.1331, 0.9444, 0.6971], ["Sc", 0.7856, 0.9698, 0.4962], ["O", 0.7995, 0.7193, 0.8004], ["O", 0.9968, 0.8883, 0.6448], ["O", 0.4974, 0.7361, 0.9391], ["O", 0.9949, 0.6043, 0.8665], ["O", 0.5085, 0.8625, 0.6594], ["O", 0.7498, 0.3167, 0.458], ["O", 0.6814, 0.1561, 0.6777], ["Ca", 0.2817, 0.9945, 0.5958], ["O", 0.2505, 0.8504, 0.6426], ["Ca", 0.0892, 0.7997, 0.8764], ["O", 0.032, 0.2888, 0.8026], ["Sc", 0.3643, 0.2753, 0.5813], ["O", 0.7335, 0.4046, 0.7081], ["Sc", 0.6562, 0.7534, 0.6536], ["Ca", 0.7859, 0.2833, 0.9435], ["Sc", 0.5473, 0.0488, 0.6519], ["Sc", 0.6236, 0.6136, 0.9218], ["O", 0.2022, 0.6333, 0.7864], ["O", 0.1607, 0.6, 0.4337], ["Ca", 0.6888, 0.5693, 0.7653], ["O", 0.2154, 0.9583, 0.9449], ["O", 0.5089, 0.4288, 0.4572], ["O", 0.8811, 0.1817, 0.619], ["O", 0.7463, 0.4846, 0.9492], ["Ca", 0.3951, 0.8876, 0.9097], ["O", 0.7508, 0.4748, 0.8265], ["O", 0.6113, 0.1307, 0.4354], ["O", 0.997, 0.9822, 0.8902], ["O", 0.2213, 0.1691, 0.5626], ["Ca", 0.281, 0.2642, 0.8263], ["O", 0.4091, 0.1331, 0.6209]]}, "structure_after_r2scan": {"lattice_angstrom": [[11.106, 0.0, 0.0], [0.0, 11.106, 0.0], [0.0, 0.0, 33.171]], "sites_fractional": [["Si", 0.0201, 0.015, 0.4256], ["Ge", 0.2234, 0.2309, 0.4177], ["Si", 0.0239, 0.5276, 0.4246], ["Ge", 0.2557, 0.719, 0.4223], ["Si", 0.5099, 0.0191, 0.422], ["Ge", 0.729, 0.2306, 0.4144], ["Si", 0.5452, 0.4984, 0.4185], ["Ge", 0.7384, 0.7329, 0.4207], ["Si", 0.1071, 0.3737, 0.3801], ["Ge", 0.3771, 0.1256, 0.3777], ["Si", 0.1247, 0.8692, 0.3838], ["Ge", 0.3931, 0.6119, 0.3786], ["Si", 0.6276, 0.3685, 0.3712], ["Ge", 0.8864, 0.1174, 0.3794], ["Si", 0.6168, 0.8742, 0.3809], ["Ge", 0.8888, 0.6302, 0.3787], ["Si", 0.9979, 0.2491, 0.3352], ["Ge", 0.2458, 0.9957, 0.3373], ["Si", 0.0072, 0.7543, 0.3359], ["Ge", 0.2458, 0.495, 0.3374], ["Si", 0.4978, 0.2477, 0.3334], ["Ge", 0.7471, 0.9965, 0.3372], ["Si", 0.503, 0.749, 0.3359], ["Ge", 0.7556, 0.5038, 0.3349], ["Si", 0.1223, 0.125, 0.293], ["Ge", 0.3778, 0.375, 0.293], ["Si", 0.1223, 0.625, 0.293], ["Ge", 0.3778, 0.875, 0.293], ["Si", 0.6223, 0.125, 0.293], ["Ge", 0.8778, 0.375, 0.293], ["Si", 0.6223, 0.625, 0.293], ["Ge", 0.8778, 0.875, 0.293], ["Si", 0.0027, 0.0, 0.2511], ["Ge", 0.2472, 0.25, 0.2511], ["Si", 0.0027, 0.5, 0.2511], ["Ge", 0.2472, 0.75, 0.2511], ["Si", 0.5027, 0.0, 0.2511], ["Ge", 0.7472, 0.25, 0.2511], ["Si", 0.5027, 0.5, 0.2511], ["Ge", 0.7472, 0.75, 0.2511], ["Si", 0.1223, 0.375, 0.2093], ["Ge", 0.3778, 0.125, 0.2093], ["Si", 0.1223, 0.875, 0.2093], ["Ge", 0.3778, 0.625, 0.2093], ["Si", 0.6223, 0.375, 0.2093], ["Ge", 0.8778, 0.125, 0.2093], ["Si", 0.6223, 0.875, 0.2093], ["Ge", 0.8778, 0.625, 0.2093], ["Si", 0.0027, 0.25, 0.1674], ["Ge", 0.2472, 0.0, 0.1674], ["Si", 0.0027, 0.75, 0.1674], ["Ge", 0.2472, 0.5, 0.1674], ["Si", 0.5027, 0.25, 0.1674], ["Ge", 0.7472, 0.0, 0.1674], ["Si", 0.5027, 0.75, 0.1674], ["Ge", 0.7472, 0.5, 0.1674], ["Si", 0.1223, 0.125, 0.1256], ["Ge", 0.3778, 0.375, 0.1256], ["Si", 0.1223, 0.625, 0.1256], ["Ge", 0.3778, 0.875, 0.1256], ["Si", 0.6223, 0.125, 0.1256], ["Ge", 0.8778, 0.375, 0.1256], ["Si", 0.6223, 0.625, 0.1256], ["Ge", 0.8778, 0.875, 0.1256], ["Si", 0.0003, 0.0052, 0.0822], ["Ge", 0.2496, 0.2478, 0.0824], ["Si", 0.9975, 0.5019, 0.0831], ["Ge", 0.248, 0.7487, 0.0837], ["Si", 0.5025, 0.9995, 0.0813], ["Ge", 0.7432, 0.2546, 0.0845], ["Si", 0.4956, 0.5045, 0.0828], ["Ge", 0.746, 0.7539, 0.0813], ["Si", 0.1183, 0.3738, 0.0434], ["Ge", 0.3754, 0.1207, 0.0376], ["Si", 0.1212, 0.8717, 0.0422], ["Ge", 0.3798, 0.6343, 0.0383], ["Si", 0.613, 0.3749, 0.0422], ["Ge", 0.8817, 0.146, 0.0416], ["Si", 0.6196, 0.8751, 0.0363], ["Ge", 0.8785, 0.6299, 0.0386], ["Si", 0.0168, 0.2553, 0.9952], ["Ge", 0.2661, 0.9646, 0.9969], ["Si", 0.0231, 0.7363, 0.9974], ["Ge", 0.2236, 0.5176, 0.0035], ["Si", 0.5197, 0.2311, 0.9988], ["Ge", 0.7438, 0.0295, 0.0007], ["Si", 0.4968, 0.7539, 0.9915], ["Ge", 0.7195, 0.522, 0.0018], ["O", 0.0553, 0.7274, 0.7129], ["O", 0.749, 0.4213, 0.6301], ["O", 0.217, 0.5994, 0.6349], ["O", 0.3986, 0.8754, 0.9864], ["O", 0.9401, 0.9767, 0.4638], ["Sc", 0.5314, 0.1672, 0.9072], ["O", 0.0626, 0.8462, 0.8142], ["O", 0.9661, 0.3387, 0.9585], ["O", 0.4305, 0.2458, 0.8651], ["O", 0.7411, 0.7259, 0.6068], ["O", 0.2815, 0.7858, 0.8585], ["Sc", 0.1194, 0.4546, 0.6571], ["Sc", 0.8197, 0.2593, 0.6712], ["O", 0.4623, 0.3827, 0.7011], ["O", 0.508, 0.3563, 0.6091], ["Sc", 0.0899, 0.7366, 0.6262], ["O", 0.5493, 0.9979, 0.8909], ["Ca", 0.5753, 0.0639, 0.8211], ["Sc", 0.3023, 0.0963, 0.7564], ["Sc", 0.8897, 0.7789, 0.6857], ["O", 0.6363, 0.1491, 0.9809], ["O", 0.3224, 0.2724, 0.7684], ["O", 0.9555, 0.523, 0.4671], ["O", 0.5089, 0.5098, 0.8827], ["Sc", 0.861, 0.5441, 0.6009], ["Sc", 0.0181, 0.9866, 0.9457], ["Sc", 0.2445, 0.8942, 0.8095], ["Ca", 0.3142, 0.2438, 0.6771], ["O", 0.3785, 0.6615, 0.7098], ["O", 0.7841, 0.7736, 0.4699], ["O", 0.916, 0.5073, 0.758], ["O", 0.5325, 0.6633, 0.5382], ["Ca", 0.5675, 0.2357, 0.7328], ["Ca", 0.3216, 0.4746, 0.4786], ["O", 0.6444, 0.9688, 0.7539], ["O", 0.7787, 0.9835, 0.8308], ["O", 0.2111, 0.4351, 0.8653], ["Sc", 0.2192, 0.6844, 0.7345], ["O", 0.3512, 0.4429, 0.5469], ["Sc", 0.3671, 0.7043, 0.6526], ["Sc", 0.7667, 0.0213, 0.7126], ["Ca", 0.4586, 0.8854, 0.7331], ["O", 0.2034, 0.4185, 0.7079], ["O", 0.3822, 0.9296, 0.5425], ["O", 0.1342, 0.1021, 0.4393], ["O", 0.4815, 0.4844, 0.7918], ["O", 0.8185, 0.6039, 0.5425], ["O", 0.4384, 0.9672, 0.4607], ["O", 0.88, 0.886, 0.7397], ["Ca", 0.0618, 0.2683, 0.7345], ["O", 0.4095, 0.9792, 0.7923], ["Ca", 0.6889, 0.2478, 0.5875], ["Ca", 0.2899, 0.1021, 0.4997], ["Sc", 0.5137, 0.4951, 0.5654], ["O", 0.1908, 0.0675, 0.8077], ["O", 0.0761, 0.134, 0.9782], ["Ca", 0.8245, 0.9642, 0.6088], ["O", 0.6229, 0.0378, 0.6], ["O", 0.4568, 0.188, 0.5318], ["Ca", 0.1788, 0.5271, 0.5718], ["O", 0.636, 0.389, 0.5353], ["Sc", 0.5787, 0.3657, 0.8397], ["Ca", 0.3516, 0.5865, 0.8381], ["Sc", 0.8627, 0.5066, 0.7011], ["O", 0.52, 0.6024, 0.6343], ["O", 0.3242, 0.717, 0.4712], ["Sc", 0.8013, 0.6086, 0.85], ["Ca", 0.9628, 0.724, 0.5135], ["Ca", 0.0686, 0.4694, 0.8145], ["O", 0.6919, 0.1187, 0.5208], ["O", 0.1104, 0.6251, 0.9826], ["O", 0.4626, 0.2706, 0.9558], ["O", 0.7208, 0.7065, 0.8917], ["O", 0.2723, 0.284, 0.4648], ["Ca", 0.0446, 0.2465, 0.5931], ["Ca", 0.823, 0.313, 0.7837], ["Sc", 0.5768, 0.4419, 0.6579], ["Ca", 0.9708, 0.712, 0.7751], ["O", 0.0054, 0.4433, 0.5907], ["O", 0.6141, 0.8848, 0.5167], ["Ca", 0.992, 0.0436, 0.8257], ["O", 0.2419, 0.456, 0.9556], ["O", 0.6121, 0.6377, 0.9889], ["Sc", 0.3533, 0.4423, 0.7475], ["Ca", 0.7515, 0.9184, 0.8957], ["O", 0.8696, 0.1691, 0.7233], ["Ca", 0.7627, 0.4937, 0.4882], ["O", 0.985, 0.8055, 0.9565], ["O", 0.6663, 0.2572, 0.8865], ["O", 0.1788, 0.12, 0.7117], ["O", 0.2522, 0.858, 0.7478], ["O", 0.7413, 0.6562, 0.699], ["Sc", 0.7024, 0.7419, 0.5488], ["Ca", 0.3666, 0.3936, 0.9112], ["Sc", 0.7621, 0.8766, 0.7861], ["O", 0.8208, 0.0175, 0.9535], ["Sc", 0.5954, 0.2599, 0.4954], ["O", 0.4336, 0.0833, 0.7091], ["Sc", 0.4495, 0.8086, 0.5053], ["O", 0.9683, 0.3676, 0.6795], ["O", 0.9512, 0.6147, 0.6512], ["Ca", 0.0748, 0.4796, 0.9191], ["O", 0.6293, 0.246, 0.7964], ["O", 0.2144, 0.3341, 0.6222], ["O", 0.0843, 0.7072, 0.5679], ["O", 0.8428, 0.8772, 0.5433], ["O", 0.746, 0.895, 0.6693], ["O", 0.6465, 0.5973, 0.4348], ["Sc", 0.5451, 0.0308, 0.5473], ["Ca", 0.1232, 0.9325, 0.6975], ["Sc", 0.7783, 0.9596, 0.497], ["O", 0.7702, 0.7029, 0.7992], ["O", 0.9846, 0.8783, 0.6462], ["O", 0.4862, 0.7302, 0.9415], ["O", 0.9783, 0.5972, 0.8611], ["O", 0.4934, 0.8524, 0.6612], ["O", 0.7454, 0.3074, 0.4605], ["O", 0.6639, 0.1464, 0.6776], ["Ca", 0.268, 0.9812, 0.595], ["O", 0.2366, 0.8388, 0.6439], ["Ca", 0.074, 0.7831, 0.8774], ["O", 0.018, 0.2752, 0.804], ["Sc", 0.3483, 0.2623, 0.5818], ["O", 0.7201, 0.3934, 0.712], ["Sc", 0.6414, 0.743, 0.6548], ["Ca", 0.7772, 0.2822, 0.9409], ["Sc", 0.5257, 0.0404, 0.653], ["Sc", 0.6078, 0.6054, 0.923], ["O", 0.2271, 0.5725, 0.7808], ["O", 0.1555, 0.5912, 0.4355], ["Ca", 0.6638, 0.5491, 0.765], ["O", 0.2116, 0.9574, 0.9459], ["O", 0.5046, 0.4225, 0.458], ["O", 0.8668, 0.1734, 0.6186], ["O", 0.7275, 0.4765, 0.9498], ["Ca", 0.3843, 0.878, 0.9112], ["O", 0.732, 0.4608, 0.8256], ["O", 0.6114, 0.1225, 0.4366], ["O", 0.9891, 0.9709, 0.8894], ["O", 0.2086, 0.1533, 0.5611], ["Ca", 0.245, 0.2494, 0.8324], ["O", 0.3888, 0.1229, 0.6225]]}, "definitions": "The barrier for holes is the channel's valence edge less the insulator's, and that for electrons is the insulator's conduction edge less the channel's. By our own rule, the glass's valence edge passes over one filled level for every 20 anions, which in oxides usually puts it 0.2 to 0.7 eV under the highest, and with nitrogen can put it further. Its conduction edge passes over up to as many empty levels that are spread over fewer than ten atoms.", "run_times": ["r²SCAN and HSE06 on the channel's crystal in our DFT code (8 atoms): 40 s on 16 vCPUs (AMD EPYC).", "melt, quench and vibrations of the glass with PET-MAD, 6 runs (108 atoms): 1,427 to 1,481 s each on 4 vCPUs (Intel Xeon).", "r²SCAN relaxation of the glass in our DFT code, 6 runs (108 atoms): 115 to 456 s each on 16 vCPUs (AMD EPYC).", "levels of the glass in our DFT code, once with HSE06 and twice with dielectric-dependent PBE0, 6 runs (108 atoms): 247 to 586 s each on 16 vCPUs (AMD EPYC, Intel Xeon).", "melt and quench of the insulator on the channel with PET-MAD, 10 runs (230 atoms): 980 to 1,509 s each on 16 vCPUs (AMD EPYC, Intel Xeon).", "r²SCAN relaxation of the stack in our DFT code, 10 runs (230 atoms): 177 to 952 s each on 16 vCPUs (AMD EPYC, Intel Xeon)."]}